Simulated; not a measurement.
{"fragment": "CH2CCHC", "formula": "C4H3", "face": "PtSi(011)", "about": "Part of a network of reactions for the thermal atomic layer deposition of PtSi on itself. The slab was cut from the crystal at rev-vdW-DF2's lattice (a = 5.657, b = 3.626, c = 5.967 Å), and is 8.2 Å thick, with its lowest 50% of atoms held and Si outermost. In rev-vdW-DF2 it had the lowest surface energy of 37 endings of 9 low-index faces that aren't polar, each in its smallest cell, at chemical potentials midway between those of the film's equilibria with its two neighbouring solids. In rev-vdW-DF2's tests of this slab with Cl, CO and an adatom, a finer k-mesh than the energies' moved an energy of adsorption by up to 0.02 eV (1.4%), and more held layers by 0.11 eV (9.7%), where the percentages are of those energies' mean size.", "method": "Plane-wave PAW DFT. rev-vdW-DF2 made the structures and vibrations, from starts that learned potentials proposed, and r²SCAN+rVV10, optB88-vdW and RPBE are single points on those structures. optB88-vdW is close kin to rev-vdW-DF2, so their agreement shows little, and RPBE has no dispersion, so it binds large fragments too weakly. A star marks what is adsorbed. Each fragment is alone in its cell on a clean face, where a film that grows is crowded and rough. Energies are electronic, with no zero-point energy unless they say so. The slab is Pt48Si48, with its lowest 48 atoms held, in a cell of 1.58 nm² by 25 Å, with a dipole correction. Its k-mesh is 2×2 shifted for structures and 2×2 shifted for energies, which are extrapolated from a Gaussian smearing of 0.2 eV. Each energy had a search for lower electronic states. rev-vdW-DF2's also tested for a magnet, and the other methods have spin only where it found one. Free molecules and solids were relaxed in rev-vdW-DF2 too, in cells and meshes of their own, and each method has one cutoff for them and the slab. Atoms count as bonded within 1.22 times the sum of their covalent radii plus 0.1 Å, and hollows of different stacking aren't told apart. Wavenumbers are with the slab held still, so by the reduced mass the stretch of a bond to one of its atoms is too low, by up to about half where that atom is much the lighter.", "search": "The learned potential PET-MAD relaxed 112 starts, which were made by docking it at random sites. It then tried 64 changes to the lowest. Another learned potential relaxed 144 more starts. DFT relaxed 5 of the proposed structures.", "known_errors": ["Against 9 binding energies of H, O and small molecules on Ru, Rh and Ir, derived from measurements, the mean absolute error was 0.33 eV (29% of the mean size) in rev-vdW-DF2, 0.49 (43%) in r²SCAN+rVV10, 0.33 (29%) in optB88-vdW and 0.29 (25%) in RPBE. In rev-vdW-DF2, all of them were too strong. RPBE's error is mostly that of NH₃ and two alkanes, which it binds too weakly or not at all. In rev-vdW-DF2, 7 differences between them of over 0.2 eV (0.61 on average) were 25% off, and 100% had the right sign. So rev-vdW-DF2 missed our pass mark (0.2 eV and 25%, with differences under 50% off and 85% right in sign). Trends between faces are barely tested. No measured case had a halogen, a precursor or a large ligand, or was on Mo or a compound.", "A random 75 early fragments were searched again, about three times as hard and from another seed. In rev-vdW-DF2 that found a state over 0.1 eV lower (3% of a mean formation energy) in 6 of them, by at most 0.8 eV. The larger ones among them had had about 50 to 65 starts on PET-MAD, where later ones have 112."], "first_starts_that_became_something_else_on_PET-MAD": {"cyclo[C(CH2)CCH]*": 11, "CH2CCCH*": 1}, "formation_energy_eV": {"reaction": "4 CH4(g) → CH2CCHC* + 6.5 H2(g)", "rev-vdW-DF2": 5.64, "r²SCAN+rVV10": 6.08, "optB88-vdW": 5.59, "RPBE": 6.58, "range": "0.99 eV, 17% of their mean size (0.49 eV without RPBE)", "signs": "agree"}, "in_rev-vdW-DF2": {"bonded": "C to 1 Pt and 1 Si; C to 1 Si", "bonds_to_the_slab_Å": {"C1–Si(s)": [1.8], "C1–Pt(s)": [2.23], "C4–Si(s)": [1.9]}, "own_bonds_Å": {"C1–C2": 1.35, "C2–H3": 1.1, "C2–C4": 1.46, "C4–C5": 1.35, "C5–H6": 1.09, "C5–H7": 1.09}, "bader_charge_e": -1.42, "bader_charges_e": {"C1": -0.91, "C2": 0.01, "H3": 0.06, "C4": -0.64, "C5": -0.03, "H6": 0.04, "H7": 0.04}, "work_function_eV": {"clean": 5.07, "with_it": 4.69}, "d_band_centre_of_the_bonded_atoms_when_clean_eV": -3.52, "largest_move_of_a_slab_atom_Å": 0.11, "poses_and_their_eV_above_it_on_the_structures_mesh": [["C to 1 Pt and 1 Si; C to 1 Si", 0.0], ["C to 1 Pt and 1 Si; C to 1 Si", 0.02], ["C to 1 Pt and 1 Si; C to 1 Si", 0.12]], "structure_Å": "C1 0.00 0.00 1.07; C2 0.13 -0.92 2.05; H3 0.62 -0.63 3.00; C4 -0.12 -2.33 1.81; C5 -0.21 -3.29 2.75; H6 -0.24 -3.06 3.81; H7 -0.29 -4.35 2.47; Pt(s) -0.90 -0.46 -0.92; Si(s) 1.12 0.87 -0.05; Si(s) -0.14 -2.61 -0.06"}, "run_times": ["a search for a fragment's poses with the learned potential PET-MAD (103 atoms): 515 s on 16 vCPUs (AMD EPYC).", "relaxations with a learned potential, and not DFT (103 atoms): 26 s on one shared H100.", "rev-vdW-DF2 relaxation of a slab, 6 runs (96 to 103 atoms): 43 to 438 s each on 16 vCPUs (AMD EPYC, Intel Xeon).", "rev-vdW-DF2 single point on a slab, with a search for lower electronic states, 3 runs (96 to 103 atoms): 25 to 295 s each on 16 vCPUs (AMD EPYC).", "r²SCAN+rVV10 single point on a slab, with a search for lower electronic states, 2 runs (96 to 103 atoms): 137 to 165 s each on 16 vCPUs (AMD EPYC).", "optB88-vdW single point on a slab, with a search for lower electronic states, 2 runs (96 to 103 atoms): 42 to 54 s each on 16 vCPUs (AMD EPYC).", "RPBE single point on a slab, with a search for lower electronic states, 2 runs (96 to 103 atoms): 25 to 109 s each on 16 vCPUs (AMD EPYC, Intel Xeon).", "rev-vdW-DF2 force constants of an adsorbate by finite differences in the DFT code, 2 runs (103 atoms): 355 to 493 s each on 16 vCPUs (AMD EPYC)."]}